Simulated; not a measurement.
{"formula": "Fr2AuI5", "space_group": "I4mm", "property": "electric field gradients and quadrupole couplings", "method": {"name": "r²SCAN+rVV10", "program": "dft", "known_error": "These runs use's own PAW data, which differ from the ground state's."}, "notes": ["The gradients are for atoms at rest. Vzz is the tensor's principal value of largest size. A coupling is the size of eQVzz/h, for the isotope's tabulated quadrupole moment Q (Stone, IAEA, INDC(NDS)-0833, 2021). A site's number counts its element's sites in the structure's order.", "Spin–orbit coupling is left out, which can move the gradients at and beside Au and I. In our tests it moved some heavy elements' by next to nothing, and Bi's in Bi₂Se₃ by over half.", "We haven't compared a gradient at Fr with measurement, so the known error doesn't cover it.", "The remaining notes are on the crystal's structure and ground state.", "Nearly all the compounds of Fr from which the hull is built are copies of like elements' compounds, so a missing competing phase is likelier than usual.", "With spin–orbit coupling a gap in r²SCAN+rVV10 is usually too narrow, so it needn't be nearer the real one than the gap without."], "caution": "The crystal's structure or ground state is in some doubt; see the notes after the results.", "values": {"sites": {"Fr": {"Vzz_1e21_V_per_m2": 5.92, "asymmetry": 0.2}, "Au": {"Vzz_1e21_V_per_m2": 4.97, "asymmetry": 0.0, "Vzz_axis": "along c", "isotope": "197Au", "quadrupole_coupling_size_MHz": 65.8, "highest_NQR_line_MHz": 32.9}, "I1": {"Vzz_1e21_V_per_m2": 4.62, "asymmetry": 0.0, "isotope": "127I", "quadrupole_coupling_size_MHz": 76.8, "highest_NQR_line_MHz": 23.0}, "I2": {"Vzz_1e21_V_per_m2": 76.3, "asymmetry": 0.11, "isotope": "127I", "quadrupole_coupling_size_MHz": 1270, "highest_NQR_line_MHz": 380}}}, "structure": {"cell": {"a": 8.414, "c": 10.589}, "sites": [["Fr", "4b", 0, 0.5, 0], ["Au", "2a", 0, 0, 0.23], ["I", "2a", 0, 0, 0.9109], ["I", "8c", 0.225, 0.225, 0.2527]], "relaxed_in": "r²SCAN+rVV10", "starting_structure": "a guess, made by putting other elements into another crystal's structure, with its cell estimated from like compounds, by learned potentials and a fit to DFT's volumes"}, "ground_state": {"method": "r²SCAN+rVV10", "program": "dft", "energy_above_hull_meV_per_atom": 37, "magnetic_order": "none"}, "notes_on_the_results": {"notes": ["By Löwdin's projections in the DFT code, Au's d orbitals hold 9.56 electrons, and dxy + dx²−y² − (dxz + dyz)/2 − dz² is −0.35, with z along the axis of Vzz. These counts move charge from anions to cations, so they compare only between sites with like neighbours, and to about 0.03 electron. A positive imbalance makes Vzz more positive, but uneven p orbitals, which aren't counted, often outweigh it.", "The gradient at Au is less sure than the known error says. Those of linear gold(I) were 11 to 38% too small, and those of square-planar gold(III) up to 1.9 mm/s off, most of all where the measured one is near zero.", "The remaining notes are on the crystal's structure and ground state.", "The crystal's relaxation moved far from the starting structure.", "In our tests on compounds of Rh, Ir, Pd, Pt or Au with oxygen or a halogen, so narrow a gap in r²SCAN+rVV10 was typically 45 to 65% narrower than HSE06's, which may itself be too wide."]}, "run_times": {"this_property": ["r²SCAN+rVV10 single point with electric field gradients (8 atoms, 5×5×5 k-mesh): 28 s on 4 vCPUs (Intel Xeon).", "r²SCAN+rVV10 single point (8 atoms, 5×5×5 k-mesh): 92 s on 4 vCPUs (Intel Xeon).", "Together these used 8.0 vCPU-minutes."]}}